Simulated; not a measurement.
{"formula": "Ti4AlC3", "space_group": "P6_3/mmc", "property": "relaxed structure and formation energy", "method": {"name": "r²SCAN", "program": "dft", "known_error": "On alloys and other crystals with few anions or none in our tests, it missed measured formation enthalpies by 0.05 eV per atom and volumes by 1.5% on average. Its competing phases and elements may have used any of our builds. Put on one zero, their energies agreed within 0.13 meV per atom in nine of ten, but about one magnetic run in fifty ended in another state."}, "notes": ["A learned potential took the relaxation's first steps, and DFT finished it. No distortion of lower symmetry was looked for, except any that an order of spins or orbitals brings, so the crystal may be unstable against one.", "The hull is built from a list of measured and predicted phases of these elements, in the same method. Most of those were relaxed by a learned potential and then loosely by DFT, which in a few left the potential's cell as it was.", "In our tests the cohesive energies of 22 transition metals missed by 0.4 eV per atom on average, and a compound carries its elements' errors in proportion.", "The states at the Fermi level are averaged over about 0.1 eV.", "A label such as Ti1 counts that element's sites, in the structure's order.", "The formation energy is relative to ω-Ti (lower in r²SCAN than its usual form), fcc Al and graphite.", "Our list of phases has no other structure of this formula, so none was compared."], "structure": {"cell": {"a": 3.073, "c": 23.57}, "sites": [["Ti", "4e", 0, 0, 0.153], ["Ti", "4f", "1/3", "2/3", 0.0509], ["Al", "2c", "1/3", "2/3", 0.25], ["C", "2a", 0, 0, 0], ["C", "4f", "1/3", "2/3", 0.6081]], "relaxed_in": "r²SCAN", "before_relaxation": {"source": "a calculated one, made by putting other elements into a structure from the Materials Project or the Crystallography Open Database and relaxing it with the learned potential PET-OMat", "space_group": "P6_3/mmc", "cell": {"a": 3.081, "c": 23.641}, "sites": [["Ti", "4e", 0, 0, 0.1527], ["Ti", "4f", "1/3", "2/3", 0.0508], ["Al", "2c", "1/3", "2/3", 0.25], ["C", "2a", 0, 0, 0], ["C", "4f", "1/3", "2/3", 0.6078]]}}, "values": {"formation_energy_eV_per_atom": -0.909, "energy_above_hull_meV_per_atom": 0, "cohesive_energy_eV_per_atom": 6.56, "band_gap_eV": 0.0, "states_at_fermi_level_per_eV_per_atom": 0.23, "unenhanced_sommerfeld_coefficient_mJ_per_K2_per_mol_of_atoms": 0.55, "density_g_per_cm3": 4.38, "volume_Å3_per_atom": 12.05, "magnetic_order": "none", "dimensions_of_bonding": 3, "is_polar": false, "nearest_neighbours_Å": {"Ti–C": 2.07, "Ti–Al": 2.89}, "neighbours": {"Ti1": "3 C at 2.07 Å, 3 Al at 2.89 Å and 9 Ti (3 at 2.99 and 6 at 3.07 Å)", "Ti2": "6 C (3 at 2.14 and 3 at 2.23 Å) and 12 Ti (3 at 2.98, 3 at 2.99 and 6 at 3.07 Å) [TiC₆ octahedron]", "Al": "6 Ti at 2.89 Å and 6 Al at 3.07 Å [anticuboctahedron]", "C1": "6 Ti at 2.14 Å", "C2": "6 Ti (3 at 2.07 and 3 at 2.23 Å)"}, "lowest_mixture_of_other_formulas": [{"formula": "Ti3AlC2", "space_group": "P6_3/mmc", "share_of_atoms": 0.75, "formation_energy_eV_per_atom": -0.883, "structure_is_from": "the Materials Project"}, {"formula": "TiC", "space_group": "Fm-3m", "share_of_atoms": 0.25, "formation_energy_eV_per_atom": -0.98, "structure_is_from": "the Materials Project"}], "energy_above_that_mixture_meV_per_atom": -2}, "notes_on_the_results": {"notes": ["Through its 3 C, Ti1 shares edges with 3 Ti, and corners with 9 Ti (Ti–C–Ti 96 to 174°). Through its 6 C, Ti2 shares edges with 12 Ti, and corners with 6 Ti (Ti–C–Ti 174 to 180°). That count leaves out Al.", "The relaxed crystal is itself among the listed phases, one from OQMD.", "No lower state came from starting with parallel spins.", "Its electrons could fill whole bands, but these overlap the next by at least 1.90 eV."]}, "run_times": {"relaxation_and_ground_state": ["The learned potential PET-MAD, first guess at the structure, which DFT may not use (16 atoms): 11 s on 4 vCPUs (Intel Xeon).", "r²SCAN single point, 5 runs (16 atoms): from 11 s (64 k-points, spin-polarised) to 30 s (288 k-points, light settings) on 4 vCPUs, summing to 1.7 min.", "r²SCAN relaxation (16 atoms, 288 k-points, 6 steps): 21 s on 4 vCPUs (AMD EPYC 9R45).", "r²SCAN single point with band energies (16 atoms, 338 k-points, bands at 116 k-points): 39 s on 4 vCPUs (Intel Xeon Platinum 8375C).", "Together these used 12 vCPU-minutes."]}}